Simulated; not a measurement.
{"formula": "MgGaAlTe2Se2", "space_group": "P1", "property": "Seebeck coefficient against doping and temperature", "of": {"carriers": "holes"}, "method": {"name": "Boltzmann equation at a constant relaxation time, on r²SCAN's bands with spin–orbit coupling and without rVV10", "program": "The DFT code and BoltzTraP2 26.3.1", "known_error": "In our only tests with gaps over 1 eV in r²SCAN, on three oxides and TiCoSb, whose gaps reach 2.2 eV, it fell short of all 14 measured coefficients, typically by a third."}, "notes": ["BoltzTraP2 interpolated the bands from 564 k-points that symmetry leaves distinct, and misses further points near the edges by about 1 meV.", "Each mass is that of one parabolic band with as many holes and the same conductivity or Seebeck coefficient.", "The values without an axis are for grains of all orientations side by side. In so low a symmetry the axes are the conductivity's principal ones, which are found anew at each doping and temperature.", "While one sign of carrier conducts, the coefficient depends on how the relaxation time changes with energy, and not on its length. The second set of values has scattering in proportion to the density of states, which in doped crystals missed measurements by more, nearly always falling short, and sometimes had the wrong sign.", "The highest power factor is sought among the dopings of 10¹⁷ to 10²¹ per cm³ that give the coefficient the carriers' own sign, and leave the Fermi level within 0.5 eV of the gap.", "Doping only moves the Fermi level in the static crystal's bands, which is crude at 10²¹ per cm³. Phonon drag and polarons are left out, and whether the crystal can be so doped or so heated isn't calculated.", "The remaining notes are on the crystal's structure and ground state.", "The gap in r²SCAN+rVV10 is typically 20 to 30% too narrow, by our tests."], "structure": {"cell": {"a": 5.929, "b": 5.993, "c": 6.935, "alpha": 114.31, "beta": 114.51, "gamma": 90.22}, "sites": [["Mg", "1a", 0, 0, 0], ["Ga", "1a", 0.5007, 0.4612, 0.0058], ["Al", "1a", 0.7255, 0.2263, 0.5034], ["Te", "1a", 0.1303, 0.5826, 0.7235], ["Te", "1a", 0.8858, 0.8428, 0.2822], ["Se", "1a", 0.3891, 0.3687, 0.2694], ["Se", "1a", 0.5996, 0.1052, 0.7407]], "relaxed_in": "r²SCAN+rVV10", "starting_structure": "a calculated one from the Open Quantum Materials Database"}, "values": {"net_doping_per_cm3": [1e+18, 1e+19, 1e+20, 1e+21], "seebeck_coefficient_microvolt_per_K": {"300 K": [613, 416, 225, 79], "600 K": [710, 511, 316, 137], "900 K": [757, 558, 361, 170]}, "seebeck_coefficient_with_scattering_by_density_of_states_microvolt_per_K": {"300 K": [545, 348, 164, 23], "600 K": [644, 446, 251, 82], "900 K": [705, 507, 310, 131]}, "seebeck_coefficient_by_axis_microvolt_per_K": {"best conducting": {"300 K": [607, 409, 218, 70], "600 K": [700, 502, 306, 130], "900 K": [749, 551, 353, 164]}, "second": {"300 K": [626, 429, 242, 95], "600 K": [727, 529, 333, 150], "900 K": [770, 572, 374, 180]}, "third": {"300 K": [665, 467, 276, 111], "600 K": [753, 555, 357, 160], "900 K": [785, 586, 388, 188]}}, "conductivity_over_relaxation_time_1e18_per_ohm_m_s": {"300 K": [0.026, 0.26, 2.5, 18], "600 K": [0.019, 0.19, 1.9, 15], "900 K": [0.015, 0.15, 1.5, 13]}, "conductivity_over_relaxation_time_by_axis_1e18_per_ohm_m_s": {"best conducting": {"300 K": [0.061, 0.61, 5.8, 38], "600 K": [0.042, 0.42, 4.0, 31], "900 K": [0.031, 0.31, 3.0, 26]}, "second": {"300 K": [0.013, 0.13, 1.3, 12], "600 K": [0.011, 0.11, 1.1, 9.8], "900 K": [0.0092, 0.092, 0.91, 8.3]}, "third": {"300 K": [0.0043, 0.043, 0.44, 5.3], "600 K": [0.0047, 0.047, 0.48, 4.7], "900 K": [0.0043, 0.043, 0.43, 4.0]}}, "fermi_level_below_the_valence_band_top_eV": {"300 K": [-0.12, -0.06, 0.01, 0.11], "600 K": [-0.31, -0.19, -0.07, 0.08], "900 K": [-0.52, -0.34, -0.16, 0.04]}, "conductivity_mass_in_electron_masses": {"300 K": [1.1, 1.1, 1.1, 1.5], "600 K": [1.5, 1.5, 1.5, 1.8], "900 K": [1.9, 1.9, 1.9, 2.2]}, "seebeck_mass_in_electron_masses": {"300 K": [2.5, 2.5, 2.6, 2.8], "600 K": [2.7, 2.7, 2.7, 2.7], "900 K": [2.6, 2.6, 2.6, 2.5]}, "highest_power_factor_over_relaxation_time_1e10_W_per_m_K2_s": {"300 K": 15, "600 K": 30, "900 K": 37}, "doping_at_that_power_factor_per_cm3": {"300 K": 3e+20, "600 K": 7e+20, "900 K": 9e+20}, "seebeck_coefficient_at_that_power_factor_microvolt_per_K": {"300 K": 152, "600 K": 167, "900 K": 182}, "gap_of_these_bands_eV": 2.09}, "ground_state": {"method": "r²SCAN+rVV10", "program": "dft", "energy_above_hull_meV_per_atom": 45, "magnetic_order": "none"}, "notes_on_the_results": {"notes": ["The bands have a gap of 2.09 eV, against a gap of 2.15 eV without spin–orbit coupling.", "Within 0.3 eV of their top, the valence bands have maxima at Γ (one valley), at the zone-boundary point k = (0.5, −0.5, 0) (one valley, 0.09 eV lower), at Γ (one valley, 0.14 eV lower) and at the zone-boundary point k = (0.5, 0.5, −0.5) (one valley, 0.15 eV lower). Here k is in the reciprocal axes of the conventional cell. Valleys with a barrier of under 15 meV between them count as one."]}, "run_times": {"this_property": ["r²SCAN single point (7 atoms, 4×4×4 k-mesh): 14 s on 4 vCPUs (AMD EPYC).", "r²SCAN single point (7 atoms, 240 k-points): 19 s on 16 vCPUs (AMD EPYC).", "r²SCAN single point with band energies (7 atoms, 4×4×4 k-mesh, bands at 197 k-points): 20 s on 16 vCPUs (AMD EPYC).", "r²SCAN single point with band energies (7 atoms, 4×4×4 k-mesh, bands at 52 k-points): 21 s on 4 vCPUs (AMD EPYC).", "r²SCAN+SOC single point with band energies, 3 runs (7 atoms, 4×4×4 k-mesh): from 56 s (bands at 122 k-points) to 1.7 min (bands at 303 k-points) on 16 vCPUs (Intel Xeon), summing to 3.6 min.", "BoltzTraP2, band interpolation and Boltzmann transport (7 atoms, 16 bands, 564 irreducible k-points): 14 s on 4 vCPUs (AMD EPYC).", "BoltzTraP2, band interpolation and search for valleys (7 atoms, 16 bands, 564 irreducible k-points): 8 s on 4 vCPUs (AMD EPYC).", "Together these used 72 vCPU-minutes."]}}